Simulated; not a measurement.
{"formula": "Ag3CuCl8", "space_group": "C2/m", "property": "magnetic ground state among collinear orders", "method": {"name": "r²SCAN+rVV10", "program": "dft", "known_error": "On insulators without a U in our tests, it told rightly whether a magnet has a net moment or is an antiferromagnet in 124 of 135, missed measured ordered moments by 0.4 μB on average, and gave an order to 9 of 22 that really have none. Its competing phases and elements may have used any of our builds. Put on one zero, their energies agreed within 0.13 meV per atom in nine of ten, but about one magnetic run in fifty ended in another state."}, "notes": ["The moments are spins alone, and a site's is that within a sphere whose radius is about 0.4 of its atom's shortest bond.", "A label such as Ag1 counts that element's sites, in the structure's order.", "r²SCAN binds monovalent Cu in halides too weakly against divalent Cu and the metal, by 0.3 to 0.5 eV for each Cu atom in our tests against measurement. So it makes the real CuCl, CuBr and CuI unstable, and halides with less Cu too stable.", "Without a U, the gap in r²SCAN+rVV10 of a compound with moments on an open d shell can be several times too narrow."], "caution": "Some of these results are doubtful; see the notes after them.", "values": {"magnetic_order": "antiferromagnetic", "kind_of_order_is_decided_in_this_method": true, "net_moment_μB_per_formula_unit": 0.0, "site_moments_μB": {"Ag1": [0.32, -0.32], "Ag2": [0.34, -0.34], "Cu": [0.57, -0.57], "Cl1": [0.21, -0.21, 0.0], "Cl2": [0.22, -0.22, 0.0], "Cl3": [0.18, -0.18, 0.0]}, "list_of_orders": [{"order": "the ground state's order (spins opposed in half of the Ag1–Cu pairs at 3.52 Å, 3/4 of the Ag1–Ag2 pairs at 3.92 Å and 1/4 at 6.01 Å)", "energy_meV_per_magnetic_atom": -26}, {"order": "spins opposed in none of the Ag1–Cu pairs at 3.52 Å, all of the Ag1–Ag2 pairs at 3.92 Å and none at 6.01 Å", "energy_meV_per_magnetic_atom": -14.2}, {"order": "spins opposed in none of the Ag1–Cu pairs at 3.52 Å, half of the Ag1–Ag2 pairs at 3.92 Å and half at 6.01 Å", "energy_meV_per_magnetic_atom": -13.9}, {"order": "spins opposed in all of the Ag1–Cu pairs at 3.52 Å, all of the Ag1–Ag2 pairs at 3.92 Å and none at 6.01 Å", "energy_meV_per_magnetic_atom": -7.8}, {"order": "parallel spins", "energy_meV_per_magnetic_atom": 0}]}, "structure": {"cell": {"a": 13.231, "b": 6.984, "c": 6.75, "beta": 116.14}, "sites": [["Ag", "2a", 0, 0, 0], ["Ag", "4f", 0.25, 0.25, 0.5], ["Cu", "2b", 0, 0.5, 0], ["Cl", "4i", 0.2517, 0, 0.2471], ["Cl", "4i", 0.2477, 0, 0.7532], ["Cl", "8j", -0.0051, 0.2683, 0.2336]], "relaxed_in": "r²SCAN+rVV10", "starting_structure": "a calculated one from the Alexandria database"}, "ground_state": {"method": "r²SCAN+rVV10", "program": "dft", "energy_above_hull_meV_per_atom": 8}, "notes_on_the_results": {"notes": ["By their coarse meshes of k-points, the list's energies can be several meV off.", "Spins are opposed in half of the Ag1–Cu pairs at 3.49 Å and in half of the Ag2–Ag2 pairs at 3.49 Å. The spins form (111) layers 1.9 Å apart, two up and two down.", "This is the lowest state found from 25 collinear starts. The list's distances and energies, per Ag or Cu atom, are from rougher runs with fewer k-points, on the structure relaxed from parallel spins. With the two compared states relaxed and with the full k-points, this state lies 29 meV per Ag or Cu atom below parallel spins. The list leaves out further states, from −13.2 up. In the list, the states at −14.2, −13.9, −7.8 and 0 are metals.", "By our own fit to the orders' energies, the couplings compete. So a non-collinear order, which this search leaves out, may be lower.", "In its magnetic order, a distortion shifts atoms by up to 0.01 Å, which is averaged out in the structure that is given. Before that averaging, Cu has 6 Cl (4 at 2.28, 1 at 2.99 and 1 at 3.02 Å)."]}}